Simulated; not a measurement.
{"formula": "Ta3N5", "space_group": "Cmcm", "property": "the optical frequencies, with the atoms that move in each", "method": {"name": "lattice dynamics at Γ, starting from the crystal as relaxed in BLYP", "program": "our DFT code", "run_in": "BLYP", "as_run": ["Our DFT code calculated the vibrations at Γ by perturbation theory in BLYP, for the relaxed crystal."], "in_general": "The harmonic frequencies at the zone centre of the primitive cell are calculated in the ground state's own method and magnetic order, for a metal or an insulator. They leave out the longitudinal shift, anharmonicity and the rest of the zone, so they can't show that a crystal is stable. Against 15 or more crystals' measurements, r²SCAN's and HSE06's highest frequency was typically 2 or 3% off, more if soft. Our DFT code gives the force constants, or VASP the forces on displaced atoms, from which our own scripts take them. The scripts impose the crystal's symmetry and the acoustic sum rule, and find the modes."}, "notes": ["Our DFT code calculated the vibrations at Γ by perturbation theory in BLYP, for the relaxed crystal."], "values": {"lowest_optical_vibration_at_Γ_in_cm⁻¹": 78, "highest_vibration_at_Γ_without_the_longitudinal_shift_in_cm⁻¹": 845}, "structure": {"cell": {"a": 3.919, "b": 10.415, "c": 10.473}, "sites": [["Ta", "4c", 0, 0.196, 0.25], ["Ta", "8f", 0, 0.1327, 0.5602], ["N", "4c", 0, 0.7624, 0.25], ["N", "8f", 0, 0.047, 0.1183], ["N", "8f", 0, 0.3081, 0.0748]], "relaxed_in": "BLYP", "starting_structure": "a measured one from the Crystallography Open Database"}, "notes_on_the_results": {"notes": ["Optical vibrations at Γ in cm⁻¹, each with the element that has the largest share of its kinetic energy: 78 (92% Ta), 81 (94% Ta), 82 (96% Ta), 88 (99% Ta), 93 (97% Ta), 108 (100% Ta), 114 (99% Ta), 116 (98% Ta), 126 (99% Ta), 141 (93% Ta), 155 (90% Ta), 169 (97% Ta), 181 (91% Ta), 206 (100% N), 218 (97% Ta), 229 (81% N), 251 (96% Ta), 256 (97% N), 277 (91% N), 280 (95% N), 288 (95% N), 307 (94% N), 366 (96% N), 376 (96% N), 413 (95% N), 434 (94% N), 466 (97% N), 479 (97% N), 480 (96% N), 492 (99% N), 493 (98% N), 507 (96% N), 520 (98% N), 541 (98% N), 544 (99% N), 569 (99% N), 571 (100% N), 648 (96% N), 649 (100% N), 653 (99% N), 696 (100% N), 737 (99% N), 803 (99% N), 816 (99% N), 845 (100% N). In a polar crystal these are the transverse frequencies.", "Each element's frequency in cm⁻¹, if one of its atoms moved in every primitive cell, all in step, with the other atoms held, as a root mean square over sites and directions: Ta 159 and N 523. That leaves out the forces between an atom and its own copies, the nearest 3.9 Å away, so an atom that moved alone could be far faster. The root mean square of all the frequencies at Γ, with the three acoustic ones as zero, is 425 cm⁻¹."]}, "run_times": {"this_calculation": ["Our DFT code, BLYP DFPT Γ-point phonons with their ground state (16 atoms, 108 k-points): 69 s on 16 vCPUs (AMD EPYC)."]}}